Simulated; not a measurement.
{"formula": "La3TiO4Cl5", "space_group": "Pnma", "property": "refractive index and optical absorption", "method": {"name": "r²SCAN by independent particles, moved to HSE06's gap, without excitons, local fields, phonons or spin–orbit coupling", "program": "dft", "known_error": "In our tests on 54 crystals with direct gaps over 1.2 eV, it missed the refractive index measured below the gap by 3% on average, while Abbe numbers were about a quarter too high, and absorption near the edge was often only half the measured."}, "notes": ["r²SCAN misplaces the f levels of La, so the transitions from or to them are unreliable.", "The onsets share the error of HSE06's gap. In our tests on 35 oxides of early transition metals to which it gave over 4 eV, HSE06's gap was always wider than the measured one, mostly an edge of absorption, by 1.0 eV on average.", "The remaining notes are on the crystal's structure and ground state.", "The gap in r²SCAN is typically 20 to 30% too narrow, by our tests."], "structure": {"cell": {"a": 16.876, "b": 4.066, "c": 14.737}, "sites": [["La", "4c", 0.1204, 0.25, 0.0796], ["La", "4c", 0.1304, 0.25, 0.7383], ["La", "4c", 0.3794, 0.25, 0.9149], ["Ti", "4c", 0.2915, 0.25, 0.4098], ["O", "4c", 0.1828, 0.25, 0.409], ["O", "4c", 0.2083, 0.25, 0.9075], ["O", "4c", 0.3448, 0.25, 0.3012], ["O", "4c", 0.3477, 0.25, 0.5164], ["Cl", "4c", 0.0167, 0.25, 0.9034], ["Cl", "4c", 0.0206, 0.25, 0.2852], ["Cl", "4c", 0.0552, 0.25, 0.5551], ["Cl", "4c", 0.2975, 0.25, 0.0995], ["Cl", "4c", 0.3202, 0.25, 0.7244]], "relaxed_in": "r²SCAN", "starting_structure": "a calculated one from the Materials Project"}, "values": {"refractive_index_at_long_wavelengths": 1.98, "electronic_permittivity": 3.9, "refractive_index_at_589_nm": 2.01, "refractive_index_at_589_nm_by_polarisation": {"along a": 1.99, "along b": 2.05, "along c": 2.0}, "birefringence_at_long_wavelengths": 0.052, "birefringence_at_589_nm": 0.058, "abbe_number": 36, "onset_of_direct_absorption_at_1_per_μm_eV": 5.27, "onset_above_band_gap_eV": 0.14, "onset_of_direct_absorption_at_10_per_μm_eV": 5.4, "direct_absorption_at_589_nm_per_μm": 0, "efficiency_of_an_ideal_solar_cell_0.5_μm_thick_by_direct_absorption_percent": 0.0}, "ground_state": {"method": "r²SCAN", "program": "dft", "energy_above_hull_meV_per_atom": 0, "magnetic_order": "none"}, "notes_on_the_results": {"notes": ["Every transition is moved up by 1.18 eV, which makes the least direct gap 5.13 eV, as in HSE06. That is also its band gap.", "The transition across r²SCAN's least direct gap, at Γ, is weak: its Kane energy 2|p|²/m is 0.01 eV, as a mean over polarisations (0.03 along a, 0.00 along b and 0.00 along c). That is summed over the 2 transitions within about 0.03 eV of the lowest. The first transition at that point whose mean Kane energy is 1 eV or more lies 0.27 eV higher.", "The polarisations' onsets lie close together: their spread, from where one reaches 1 per μm to where all do, is 0.03 eV.", "Up to 12 eV, the mean ε₂, smoothed by 0.1 eV, has peaks of 1.9 at 5.6 eV, 5.8 at 7.8 eV and 6.0 at 9.4 eV."]}, "run_times": {"this_property": ["HSE06 single point with band energies (52 atoms, 6 k-points, bands at 6 k-points): 51 s on 32 vCPUs (AMD EPYC).", "r²SCAN single point with independent-particle optics (52 atoms, 16 k-points, 4-point k-mesh for the optics, 567 bands, k·p interpolation between the k-points): 2.3 min on 16 vCPUs (AMD EPYC).", "r²SCAN single point with independent-particle optics (52 atoms, 16 k-points, 1 k-point for the optics, 267 empty bands): 66 s on 16 vCPUs (AMD EPYC).", "Together these used 81 vCPU-minutes."]}}